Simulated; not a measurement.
{"formula": "CaSnSe3", "space_group": "R-3", "property": "Bader charges", "method": {"name": "r²SCAN+rVV10, with Bader's analysis of the density", "program": "our DFT code", "known_error": "In our tests on over 100 crystals, our DFT code's and VASP's mean charges of an element differed by 0.01 e in the median, and by about 0.3 e at most, in perchlorates, where our DFT code's match a calculation with all the electrons."}, "notes": ["A Bader charge is not an oxidation state: in a salt it's usually smaller, and in an alloy it also counts how the atoms share the space.", "Our own script averages the atoms' charges, and gives any maximum of the density on a bond between two like atoms of a non-metal or metalloid to those atoms.", "The values leave out spin–orbit coupling.", "The remaining notes are on the crystal's structure and ground state.", "The gap in r²SCAN+rVV10 is typically 20 to 30% too narrow, by our tests."], "values": {"mean_charges_e": {"Ca": 1.5, "Sn": 1.44, "Se": -0.98}, "mean_basin_volumes_Å3": {"Ca": 14.2, "Sn": 17.1, "Se": 35.2}}, "structure": {"cell": {"a": 6.995, "c": 19.361}, "sites": [["Ca", "6c", 0, 0, 0.1437], ["Sn", "6c", 0, 0, 0.3416], ["Se", "18f", 0.0166, 0.3792, 0.9201]], "relaxed_in": "r²SCAN+rVV10", "starting_structure": "a calculated one from the Alexandria database"}, "ground_state": {"method": "r²SCAN+rVV10", "program": "our DFT code", "energy_above_hull_meV_per_atom": 110, "magnetic_order": "none"}, "run_times": {"this_property": ["Our DFT code, r²SCAN+rVV10 single point with Bader charges (10 atoms, 162 k-points): 34 s on 4 vCPUs (AMD EPYC)."]}}